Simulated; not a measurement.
{"formula": "NbCoCuAl", "space_group": "F-43m", "property": "Bader charges", "method": {"name": "r²SCAN, with Bader's analysis of the density", "program": "our DFT code", "known_error": "In our tests on over 100 crystals, our DFT code's and VASP's mean charges of an element differed by 0.01 e in the median, and by about 0.3 e at most, in perchlorates, where our DFT code's match a calculation with all the electrons."}, "notes": ["A Bader charge is not an oxidation state: in a salt it's usually smaller, and in an alloy it also counts how the atoms share the space.", "Our own script averages the atoms' charges, and gives any maximum of the density on a bond between two like atoms of a non-metal or metalloid to those atoms.", "Electrons between the atoms, as in an electride, count as an atom's unless the density has a maximum there.", "The remaining notes are on the crystal's structure and ground state.", "r²SCAN puts the magnetic metals Cr, Fe and Co too low in energy beside many of their compounds, so one that has been made can seem unstable, most of all where that element is among its competing phases."], "caution": "The crystal's structure or ground state is in some doubt; see the notes after the results.", "values": {"mean_charges_e": {"Nb": 0.99, "Co": -1.46, "Cu": -0.95, "Al": 1.41}, "mean_basin_volumes_Å3": {"Nb": 13.9, "Co": 17.0, "Cu": 14.8, "Al": 8.0}}, "structure": {"cell": {"a": 5.989}, "sites": [["Nb", "4a", 0, 0, 0], ["Co", "4c", 0.25, 0.25, 0.25], ["Cu", "4d", 0.75, 0.75, 0.75], ["Al", "4b", 0.5, 0.5, 0.5]], "relaxed_in": "r²SCAN", "starting_structure": "a calculated one from the Open Quantum Materials Database"}, "ground_state": {"method": "r²SCAN", "program": "our DFT code", "energy_above_hull_meV_per_atom": 110, "magnetic_order": "antiferromagnetic"}, "notes_on_the_results": {"notes": ["The remaining notes are on the crystal's structure and ground state.", "Only some starts reach its moments, and DFT often gives such a metal moments that the real one lacks, so this one's may not be real.", "In its magnetic order, a distortion shifts atoms by up to 0.01 Å, which is averaged out in the structure that is given."]}, "run_times": {"this_property": ["Our DFT code, r²SCAN single point with Bader charges (8 atoms, 864 k-points, spin-polarised): 81 s on 4 vCPUs (AMD EPYC)."]}}